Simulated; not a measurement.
{"formula": "Rb2CdCl4", "space_group": "I4/mmm", "property": "spin–orbit splittings at the band edges", "method": {"name": "r²SCAN with spin–orbit coupling", "program": "dft", "known_error": "In our tests on 11 semiconductors with no atom heavier than tellurium, r²SCAN's split-off energies were typically 5% under the measured ones (in Carrier and Wei, arXiv:cond-mat/0403409), while its gaps are usually too narrow, and its spin splittings have had only one test against measurement (Sakano et al., arXiv:1205.3005)."}, "notes": ["The bands, and so the gap, were made self-consistent with spin–orbit coupling, with no atom moved.", "The crystal has an inversion, which with time reversal keeps every level twofold, so no band's spins are split.", "Coordinates of k are in the reciprocal axes of the conventional cell.", "The remaining notes are on the crystal's structure and ground state.", "The gap of a halide in r²SCAN+rVV10 is typically 25 to 35% too narrow, by our tests."], "caution": "The crystal's structure or ground state is in some doubt; see the notes after the results.", "values": {"r²SCAN_gap_without_the_coupling_eV": 3.88, "r²SCAN_gap_with_the_coupling_eV": 3.88, "valence_top_at": "near k = (0.5, 0.5, 0.33)", "conduction_bottom_at": "Γ", "valence_spin_splitting_meV": 0, "valence_spin_splitting_coefficient_α_eV_Å": 0, "conduction_spin_splitting_meV": 0, "conduction_spin_splitting_coefficient_α_eV_Å": 0}, "structure": {"cell": {"a": 5.17, "c": 16.116}, "sites": [["Rb", "4e", 0, 0, 0.3605], ["Cd", "2a", 0, 0, 0], ["Cl", "4c", 0, 0.5, 0], ["Cl", "4e", 0, 0, 0.1613]], "relaxed_in": "r²SCAN+rVV10", "starting_structure": "a calculated one from the Materials Project"}, "ground_state": {"method": "r²SCAN+rVV10", "program": "dft", "energy_above_hull_meV_per_atom": 16, "magnetic_order": "none"}, "notes_on_the_results": {"notes": ["Without the coupling, neither edge is a threefold level that lies clear of the other bands, so no split-off energy is given.", "The remaining notes are on the crystal's structure and ground state.", "Learned potentials relaxed some other structures of this formula and put them higher, and DFT didn't calculate them, so one may still be lower."]}, "run_times": {"this_property": ["r²SCAN single point, 2 runs (7 atoms): 6 s (75 k-points) and 11 s (200 k-points) on 4 vCPUs (AMD EPYC).", "r²SCAN single point with band energies, 2 runs (7 atoms, 75 k-points): 8 s (bands at 14 k-points) and 11 s (bands at 50 k-points) on 4 vCPUs (AMD EPYC).", "r²SCAN+SOC single point with band energies (7 atoms, 75 k-points, with a search for the band edges over many further k-points): 8 s on 16 vCPUs (AMD EPYC).", "Together these used 4.5 vCPU-minutes."]}}